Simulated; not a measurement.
{"series": "Mo in the voids of amorphous Ta–Si–N with about 2.5 to 3 Ta to each Si", "what_changes": "the share of N", "about": "These values are gathered from the members' own records, and the series may have further members that aren't given here. A pair of members is compared in the methods that have both. The methods disagree on it if two put it in opposite orders, each by more than any stated margin, and it's otherwise too close to tell if one is within that margin. Signs are counted likewise. A percentage is null where the mean size is within the margin. Agreement between methods doesn't show that they're right.", "quantities": [{"quantity": "the mean solution energy of an extra atom that was put into a void, against its element, in eV", "methods_and_checks": ["Plane-wave PAW DFT, on paths that a learned potential proposed, in cells of 100 to 120 atoms that learned potentials quenched. The other methods are single points on them, and PBEsol's and RPBE's are scaled to their own volumes. This missed its check. It rests on three loose measurements of Cu's activation energy, with a mark of 25% on average. The last probably includes the energy of solution, and our mean top over the element is 58% under it. We found no value that we could use for amorphous Ta–N, Ta–Si–N, Ti–Si–N, W–N or a carbide. In 32 scored cases in metallic glasses the same barrier was on average 53% off, and too low in all. So these single hops' barriers and rates shouldn't be taken for those of long-range diffusion. No solution energy was checked. Sites differ, so in nitrides and carbides a case's mean solution energy has a standard error of about 0.24 eV (34% of its typical size), and its mean barrier one of 0.23 eV (18%). In other hosts those are 0.16 eV (26%) and 0.18 eV (16%)."], "members": [{"member": "amorphous Ta₇₅Si₂₅", "note": "In 1 of 6 places it took a host atom's site.", "r²SCAN": 1.18, "PBEsol": 1.11, "RPBE": 1.06}, {"member": "amorphous Ta₅₀Si₂₀N₃₀", "note": "In 1 of 6 places it took a host atom's site. Its record has doubts on 2 of 6 places.", "PBEsol": 0.21, "RPBE": 0.3}, {"member": "amorphous Ta₃₆Si₁₄N₅₀", "note": "Its record has doubts on 3 of 6 places.", "r²SCAN": 0.71, "RPBE": 0.77}]}, {"quantity": "the mean barrier of the lowest single hop that was found from where it came to rest, in eV", "methods_and_checks": ["Plane-wave PAW DFT, on paths that a learned potential proposed, in cells of 100 to 120 atoms that learned potentials quenched. The other methods are single points on them, and PBEsol's and RPBE's are scaled to their own volumes. This missed its check. It rests on three loose measurements of Cu's activation energy, with a mark of 25% on average. The last probably includes the energy of solution, and our mean top over the element is 58% under it. We found no value that we could use for amorphous Ta–N, Ta–Si–N, Ti–Si–N, W–N or a carbide. In 32 scored cases in metallic glasses the same barrier was on average 53% off, and too low in all. So these single hops' barriers and rates shouldn't be taken for those of long-range diffusion. No solution energy was checked. Sites differ, so in nitrides and carbides a case's mean solution energy has a standard error of about 0.24 eV (34% of its typical size), and its mean barrier one of 0.23 eV (18%). In other hosts those are 0.16 eV (26%) and 0.18 eV (16%)."], "members": [{"member": "amorphous Ta₇₅Si₂₅", "note": "In 1 of 6 places it took a host atom's site.", "r²SCAN": 1.34, "PBEsol": 1.26, "RPBE": 1.26}, {"member": "amorphous Ta₅₀Si₂₀N₃₀", "note": "In 1 of 6 places it took a host atom's site. Its record has doubts on 2 of 6 places.", "r²SCAN": 1.87, "PBEsol": 1.93, "RPBE": 1.76}, {"member": "amorphous Ta₃₆Si₁₄N₅₀", "note": "Its record has doubts on 3 of 6 places.", "r²SCAN": 1.54, "PBEsol": 1.47, "RPBE": 1.42}], "agreement": {"margin": 0.05, "all methods": {"on_each_member's_sign": {"agree": 3, "disagree": 0}, "on_each_pair's_order": {"agree": 3, "disagree": 0}}, "PBEsol against r²SCAN": {"on_each_member's_sign": {"agree": 3, "disagree": 0}, "on_each_pair's_order": {"agree": 3, "disagree": 0}, "mean_difference": -0.03, "mean_absolute_difference_as_percent_of_the_mean_size": 4.4, "mean_absolute_difference_in_changes_between_members_as_percent_of_their_mean_size": 26.4}, "RPBE against r²SCAN": {"on_each_member's_sign": {"agree": 3, "disagree": 0}, "on_each_pair's_order": {"agree": 3, "disagree": 0}, "mean_difference": -0.103, "mean_absolute_difference_as_percent_of_the_mean_size": 6.5, "mean_absolute_difference_in_changes_between_members_as_percent_of_their_mean_size": 7.5}}}, {"quantity": "the mean energy at that hop's top, against the guest's element, in eV", "methods_and_checks": ["Plane-wave PAW DFT, on paths that a learned potential proposed, in cells of 100 to 120 atoms that learned potentials quenched. The other methods are single points on them, and PBEsol's and RPBE's are scaled to their own volumes. This missed its check. It rests on three loose measurements of Cu's activation energy, with a mark of 25% on average. The last probably includes the energy of solution, and our mean top over the element is 58% under it. We found no value that we could use for amorphous Ta–N, Ta–Si–N, Ti–Si–N, W–N or a carbide. In 32 scored cases in metallic glasses the same barrier was on average 53% off, and too low in all. So these single hops' barriers and rates shouldn't be taken for those of long-range diffusion. No solution energy was checked. Sites differ, so in nitrides and carbides a case's mean solution energy has a standard error of about 0.24 eV (34% of its typical size), and its mean barrier one of 0.23 eV (18%). In other hosts those are 0.16 eV (26%) and 0.18 eV (16%)."], "members": [{"member": "amorphous Ta₇₅Si₂₅", "note": "In 1 of 6 places it took a host atom's site.", "r²SCAN": 2.52, "PBEsol": 2.37, "RPBE": 2.33}, {"member": "amorphous Ta₅₀Si₂₀N₃₀", "note": "In 1 of 6 places it took a host atom's site. Its record has doubts on 2 of 6 places.", "r²SCAN": 2.15, "PBEsol": 2.13, "RPBE": 2.06}, {"member": "amorphous Ta₃₆Si₁₄N₅₀", "note": "Its record has doubts on 3 of 6 places.", "r²SCAN": 2.25, "PBEsol": 1.74, "RPBE": 2.19}], "agreement": {"margin": 0.05, "all methods": {"on_each_member's_sign": {"agree": 3, "disagree": 0}, "on_each_pair's_order": {"agree": 2, "disagree": 1}}, "PBEsol against r²SCAN": {"on_each_member's_sign": {"agree": 3, "disagree": 0}, "on_each_pair's_order": {"agree": 2, "disagree": 1}, "mean_difference": -0.227, "mean_absolute_difference_as_percent_of_the_mean_size": 9.8, "mean_absolute_difference_in_changes_between_members_as_percent_of_their_mean_size": 132.4}, "RPBE against r²SCAN": {"on_each_member's_sign": {"agree": 3, "disagree": 0}, "on_each_pair's_order": {"agree": 3, "disagree": 0}, "mean_difference": -0.113, "mean_absolute_difference_as_percent_of_the_mean_size": 4.9, "mean_absolute_difference_in_changes_between_members_as_percent_of_their_mean_size": 35.1}}}]}